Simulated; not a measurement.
{"title": "SiH₃CH₃(g) → SiH₂CH₃* + H*, at two neighbouring rebonded atoms at a step's foot (bare Si and bare Si) on Si(001)-2×1 with rebonded SB steps", "sort": "dissociative adsorption", "process": "epitaxy on Si from the vapour, or its doping, pretreatment or contamination", "equation": "SiH₃CH₃(g) → SiH₂CH₃* + H*", "surface": "Si(001)-2×1 with rebonded SB steps: a strip of the top layer, three dimers long, that repeats every eight surface spacings. The steps cross its dimer rows, and the lower terrace's first atoms are bonded to their edges. It is clean. The site is two neighbouring rebonded atoms at a step's foot (Si and Si), which are bare. In the equation, * marks a group on the surface.", "molecules": ["methylsilane"], "series": [{"series": "dissociative adsorption, as the face changes (reaction: SiH₃CH₃(g) → SiH₂CH₃* + H*; crystal: Si; cover of the other sites: none)", "what_changes": "the face", "here": "(001)-2×1 with rebonded SB steps, at two neighbouring rebonded atoms at a step's foot (bare Si and bare Si)"}, {"series": "dissociative adsorption, as the reaction changes (crystal: Si; face: (001)-2×1 with rebonded SB steps; cover of the other sites: none; at two neighbouring rebonded atoms at a step's foot (bare Si and bare Si))", "what_changes": "the reaction", "here": "SiH₃CH₃(g) → SiH₂CH₃* + H*"}, {"series": "dissociative adsorption, as the cover of the other sites changes (reaction: SiH₃CH₃(g) → SiH₂CH₃* + H*; crystal: Si; face: (001)-2×1 with rebonded SB steps; at two neighbouring rebonded atoms at a step's foot (bare Si and bare Si))", "what_changes": "the cover of the other sites", "here": "none"}, {"series": "dissociative adsorption, as the site changes (reaction: SiH₃CH₃(g) → SiH₂CH₃* + H*; crystal: Si; face: (001)-2×1 with rebonded SB steps; cover of the other sites: none)", "what_changes": "the site", "here": "at two neighbouring rebonded atoms at a step's foot (bare Si and bare Si)"}], "method": {"slab": "The slab has 7 atomic layers, and was built at the bulk's r²SCAN+rVV10 lattice constants. Its lowest two layers are held, as is the underside's ending of H. The top's reconstruction and cover were chosen, and weren't tested against others. For this record DFT relaxed all but the 128 held atoms of the slab's 268 (Si₂₀₄H₆₄), in a periodic cell of 15.37 by 30.75 Å at 90° (4.73 nm²) that is 25 Å high.", "dft": "Plane-wave PAW DFT in our DFT code, with a cutoff of 510 eV (around which the plane waves fade out), the single k-point (0.25, 0.25), Gaussian smearing of 0.02 eV and a dipole correction. Each gas is one molecule in a box, at the same cutoff. Structures were converged on r²SCAN+rVV10's own forces, to 0.03 eV/Å unless a doubt says otherwise, by our optimiser, in which a learned potential only chooses the next point. Each energy is then a single point with a search for lower electronic states, magnetic ones included. The values in HSE06-D3(BJ), rev-vdW-DF2 and RPBE are such single points on r²SCAN+rVV10's structures, and not those methods' own minima or saddles. RPBE has no dispersion term, so can put a state that dispersion binds, as it does a large adsorbed molecule, far too high.", "search": "Paths were searched with the potential PET-MAD (PET-MAD-S 1.6, learned from r²SCAN without spin), with D3(BJ) added. From 2 choices of reacting atoms it relaxed 112 poses with the bonds half made, tried to climb from 20 of them to saddles, and drove the bonds from 10 other starts, and found 10 paths, repeats included. 5 of the lowest paths were then tried in DFT. The record gives one that runs downhill from the gas if there is one, and otherwise the lowest, preferring those without side reactions. Each saddle has a negative curvature in DFT, and was followed down on both sides. A lower path, or another reaction altogether, may exist. Any barrier between the gas and the path's start wasn't searched for in DFT.", "zero_point_terms": "They are harmonic, from the vibrations of 15 atoms at and around the reacting bonds, with all the others held. Each is for r²SCAN+rVV10's own states, and needn't suit a method whose value is between others.", "warnings": "The optimiser's points go through the program's interface for dynamics, which can warn of a trajectory's energy whenever the search jumps to an unrelated structure. A real change of electronic state at a given structure shows against its single point, and is then listed as a doubt."}, "known_errors": ["This sort of step missed our check against measurements. Against 3 measured activation energies of hydrides' and HCl's sticking on Si(001) and Ge(001), with zero-point terms added and the lowest of our mechanisms for each, r²SCAN+rVV10 was off by 0.33 eV on average (98% of their mean size), and too low in each. On the same structures the error was 0.26 eV (77%) in HSE06-D3(BJ), 0.21 eV (62%) in rev-vdW-DF2, 0.19 eV (57%) in RPBE. An apparent activation energy of sticking is only a rough measure of the saddle's energy from the gas.", "In 94 random steps of this kind, a second search with two to four times the tries found a path more than 0.1 eV lower, or one with no barrier, in 6, where barriers averaged 1.0 eV. Six slower ones hadn't ended, and neither search can find a mechanism that wasn't among its routes.", "On our structures, mostly of non-metals, VASP's single points repeated 133 of r²SCAN+rVV10's barriers to 0.008 eV on average (1% of their mean size), and 159 reaction energies to 0.012 eV (1%). A finer k-mesh moved such values by under 0.01 eV on average (under 1%), and by 0.17 eV at most.", "Energies are electronic ones, extrapolated to no smearing, with no zero-point, thermal or entropy terms and no spin–orbit coupling. They hold for this slab and coverage, and the slab's size wasn't varied for this case."], "doubts": ["Some of these results are doubtful; see the notes after them."], "reacting_bonds": {"site_and_mechanism": "SiH₂CH₃ goes to a surface Si atom and H to the other", "bonds_to_form": ["Si269–Si24", "H274–Si23"], "bonds_to_break": ["Si269–H274"]}, "outcome": "One saddle was found on the path.", "values": [{"quantity": "barrier", "definition": "The energy of the saddle less that of the adsorbed complex. The path itself starts 0.03 eV above the latter, and no barrier between those two was calculated.", "eV": {"r²SCAN+rVV10": 0.29, "HSE06-D3(BJ)": 0.36, "rev-vdW-DF2": 0.3, "RPBE": 0.21}, "agreement": "The slab's 3 methods with dispersion span 0.07 eV, or 24% of r²SCAN+rVV10's value.", "zero_point_term_to_add_eV": {"r²SCAN+rVV10": -0.05}}, {"quantity": "saddle's energy from the gas", "definition": "The energy of the saddle less that of the reactants apart. It's negative where the saddle lies below the gas's level.", "eV": {"r²SCAN+rVV10": -0.4, "HSE06-D3(BJ)": -0.49, "rev-vdW-DF2": -0.33, "RPBE": 0.18}, "agreement": "The slab's 3 methods with dispersion agree on the sign, and span 0.16 eV, or 40% of r²SCAN+rVV10's value. RPBE, without dispersion, has the opposite sign to r²SCAN+rVV10.", "zero_point_term_to_add_eV": {"r²SCAN+rVV10": -0.02}}, {"quantity": "reverse barrier", "definition": "The energy of the saddle less that of the path's end.", "eV": {"r²SCAN+rVV10": 2.09, "HSE06-D3(BJ)": 2.09, "rev-vdW-DF2": 1.88, "RPBE": 1.92}, "agreement": "The slab's 3 methods with dispersion span 0.21 eV, or 10% of r²SCAN+rVV10's value.", "zero_point_term_to_add_eV": {"r²SCAN+rVV10": -0.07}}, {"quantity": "adsorption energy", "definition": "The energy of the adsorbed complex less that of the reactants apart. It's negative where the gas binds, before it reacts. Only places near the reacting sites were searched.", "eV": {"r²SCAN+rVV10": -0.69, "HSE06-D3(BJ)": -0.84, "rev-vdW-DF2": -0.63, "RPBE": -0.03}, "agreement": "The slab's 3 methods with dispersion agree on the sign, and span 0.21 eV, or 30% of r²SCAN+rVV10's value.", "zero_point_term_to_add_eV": {"r²SCAN+rVV10": 0.02}}, {"quantity": "reaction energy", "definition": "The energy of the path's end less that of the reactants apart. It's negative where the step releases energy. The product is the minimum in which this path ends, and may not be the lowest.", "eV": {"r²SCAN+rVV10": -2.49, "HSE06-D3(BJ)": -2.58, "rev-vdW-DF2": -2.21, "RPBE": -1.74}, "agreement": "The slab's 3 methods with dispersion agree on the sign, and span 0.37 eV, or 15% of r²SCAN+rVV10's value. RPBE, without dispersion, has the same sign as r²SCAN+rVV10.", "zero_point_term_to_add_eV": {"r²SCAN+rVV10": 0.05}}, {"quantity": "reaction energy to the lowest product found", "definition": "The same equation's energy, to the lowest product of a separate search over sites and conformers, which a learned potential proposed and DFT relaxed. No path to that product was calculated. This case's series take this value. Its route or site, before it relaxed: SiH₂CH₃ goes to a surface Si atom and H to the other. In it Si23 is bonded to Si269, Si55, Si54 and Si27; Si24 is bonded to H274, Si55, Si56 and Si28; Si269 is bonded to H275, H276, C270 and Si23; H274 is bonded to Si24.", "eV": {"r²SCAN+rVV10": -2.58, "HSE06-D3(BJ)": -2.69, "rev-vdW-DF2": -2.31, "RPBE": -1.78}, "agreement": "The slab's 3 methods with dispersion agree on the sign, and span 0.38 eV, or 15% of r²SCAN+rVV10's value. RPBE, without dispersion, has the same sign as r²SCAN+rVV10."}], "rate_constants": {"about": "log₁₀ of rates in s⁻¹ over one saddle at one site, by harmonic transition-state theory. Each takes its method's energies, and r²SCAN+rVV10's quantum vibrations of the atoms that the zero-point terms cover, with those under 50 cm⁻¹ raised to that. The spread is that of the methods with dispersion. It isn't the whole error, since tunnelling, other paths, anharmonic motion and the other atoms' entropy are left out. None is given where a barrier is too low for the theory, or from a molecule that the method binds by under 3kT. They haven't been checked against measurements, and aren't rates of growth or etching.", "tables": [{"of": "From the gas over the saddle. It's for a free site and an ideal gas at 1 Torr, and holds while adsorbed molecules mostly desorb again. None is given where they would mostly fill the site.", "rates": [{"celsius": 400, "log10_per_second": {"r²SCAN+rVV10": 4.5, "HSE06-D3(BJ)": null, "rev-vdW-DF2": 4.0, "RPBE": 0.2}}, {"celsius": 600, "log10_per_second": {"r²SCAN+rVV10": 4.0, "HSE06-D3(BJ)": 4.5, "rev-vdW-DF2": 3.6, "RPBE": 0.7}, "spread_in_decades": 0.9}, {"celsius": 800, "log10_per_second": {"r²SCAN+rVV10": 3.7, "HSE06-D3(BJ)": 4.1, "rev-vdW-DF2": 3.4, "RPBE": 1.0}, "spread_in_decades": 0.7}, {"celsius": 1000, "log10_per_second": {"r²SCAN+rVV10": 3.5, "HSE06-D3(BJ)": 3.9, "rev-vdW-DF2": 3.2, "RPBE": 1.2}, "spread_in_decades": 0.7}]}, {"of": "From the adsorbed complex over the saddle. The molecule can desorb instead, so this doesn't rank gases by how readily they react.", "rates": [{"celsius": 400, "log10_per_second": {"r²SCAN+rVV10": 10.5, "HSE06-D3(BJ)": 10.0, "rev-vdW-DF2": 10.4, "RPBE": null}, "spread_in_decades": 0.5}, {"celsius": 600, "log10_per_second": {"r²SCAN+rVV10": 11.0, "HSE06-D3(BJ)": 10.6, "rev-vdW-DF2": 10.9, "RPBE": null}, "spread_in_decades": 0.4}, {"celsius": 800, "log10_per_second": {"r²SCAN+rVV10": 11.2, "HSE06-D3(BJ)": 10.9, "rev-vdW-DF2": 11.2, "RPBE": null}, "spread_in_decades": 0.3}, {"celsius": 1000, "log10_per_second": {"r²SCAN+rVV10": 11.4, "HSE06-D3(BJ)": 11.2, "rev-vdW-DF2": 11.4, "RPBE": null}, "spread_in_decades": 0.2}]}, {"of": "Backwards from the path's end over the saddle.", "rates": [{"celsius": 400, "log10_per_second": {"r²SCAN+rVV10": -2.3, "HSE06-D3(BJ)": -2.3, "rev-vdW-DF2": -0.7, "RPBE": -1.0}, "spread_in_decades": 1.6}, {"celsius": 600, "log10_per_second": {"r²SCAN+rVV10": 1.3, "HSE06-D3(BJ)": 1.3, "rev-vdW-DF2": 2.5, "RPBE": 2.3}, "spread_in_decades": 1.2}, {"celsius": 800, "log10_per_second": {"r²SCAN+rVV10": 3.5, "HSE06-D3(BJ)": 3.5, "rev-vdW-DF2": 4.5, "RPBE": 4.3}, "spread_in_decades": 1.0}, {"celsius": 1000, "log10_per_second": {"r²SCAN+rVV10": 5.0, "HSE06-D3(BJ)": 5.0, "rev-vdW-DF2": 5.8, "RPBE": 5.7}, "spread_in_decades": 0.8}]}]}, "notes": ["HSE06-D3(BJ)'s values are less sure, since the program warned of the surface before the step, the saddle, the path's end and the adsorbed complex (dispersion reference change).", "In rev-vdW-DF2 the atoms' moments differ much from r²SCAN+rVV10's in the path's end.", "In RPBE the atoms' moments differ much from r²SCAN+rVV10's in the path's end."], "states": {"about": "All of these are r²SCAN+rVV10's, unless a key names another method. An atom's number is its place in the cell, and a bonded neighbour is any atom within about 1.3 times the sum of the covalent radii, which at a saddle can be a mere contact. Energies count from the surface before the step, with any arriving gas far away. An imaginary wavenumber is from DFT's curvature along a direction that the optimiser's model gave, so its size is a lower limit. Stiff vibrations are the harmonic ones above 1300 cm⁻¹, of the atoms around the reacting bonds alone. Bader's charges are left out where their basins were doubtful, and on a slab with covalent bonds between like atoms, where their signs can mislead. Löwdin's are on another scale, and are too positive by the electrons that their orbitals miss, as their mean shows. Atoms' moments are Hirshfeld's. A slab's gap and edges are those of the whole thin slab at its k-points, surface states and underside included, so they aren't the material's own. Those points omit Γ, so they can overstate even the slab's gap, and serve only to compare states. Where a molecule has no bound empty level, its LUMO is a state of its box. The dipole is the whole cell's, and is positive where its positive end is on top.", "in_order": [{"state": "the surface before the step", "is": "a minimum", "bonded_neighbours_Å": {"Si23": "Si54 2.35, Si55 2.35, Si27 2.47", "Si24": "Si55 2.41, Si56 2.42, Si28 2.52"}, "loewdin_charges_e": {"Si23": 0.2, "Si24": -0.1, "mean of all atoms": 0.04}, "gap_eV": {"r²SCAN+rVV10": 0.39, "HSE06-D3(BJ)": 0.65}, "band_edges_from_the_vacuum_eV": {"r²SCAN+rVV10": {"highest_filled": -5.05, "lowest_empty": -4.66}, "HSE06-D3(BJ)": {"highest_filled": -5.15, "lowest_empty": -4.49}}, "dipole_e_Å": -0.39}, {"state": "the arriving gas", "is": "a molecule of SiCH₆", "lengths_Å": {"Si269–H274": 1.48}, "stiff_vibrations_per_cm": [1457, 1458, 2216, 2217, 2221, 3039, 3117, 3118], "bonded_neighbours_Å": {"Si269": "H276 1.48, H275 1.48, H274 1.48, C270 1.87", "H274": "Si269 1.48"}, "loewdin_charges_e": {"Si269": 0.74, "H274": -0.1, "mean of all atoms": 0.04}, "homo_lumo_gap_eV": {"r²SCAN+rVV10": 8.06, "HSE06-D3(BJ)": 8.33}}, {"state": "the adsorbed complex", "is": "a minimum off the path, the lowest that was found with the gas whole, which may lie at another site", "energy_eV": -0.69, "lengths_Å": {"Si269–H274": 1.58, "H274–Si24": 1.75, "Si269–Si24": 3.07}, "stiff_vibrations_per_cm": [1429, 1431, 1748, 2242, 2264, 3026, 3103, 3122], "bonded_neighbours_Å": {"Si24": "H274 1.75, Si55 2.37, Si56 2.38, Si28 2.50", "Si269": "H275 1.48, H276 1.48, H274 1.58, C270 1.85", "H274": "Si269 1.58, Si24 1.75"}, "loewdin_charges_e": {"Si24": 0.23, "Si269": 0.86, "H274": -0.1, "mean of all atoms": 0.04}, "gap_eV": {"r²SCAN+rVV10": 0.34, "HSE06-D3(BJ)": 0.62}, "dipole_e_Å": 0.02, "other_bonds_since_the_reactants": "Si1–Si57, Si3–Si59 and Si24–H274 formed, and Si2–Si57 and Si4–Si59 parted"}, {"state": "the path's start", "is": "a minimum", "energy_eV": -0.65, "lengths_Å": {"Si269–Si24": 4.5, "H274–Si23": 1.75, "Si269–H274": 1.57}}, {"state": "the saddle", "is": "a saddle", "energy_eV": -0.4, "lengths_Å": {"Si269–Si24": 3.08, "H274–Si23": 1.74, "Si269–H274": 1.67}, "angles_deg": {"H274–Si269–Si24": 70, "Si269–H274–Si23": 171}, "imaginary_wavenumber_per_cm": 113, "stiff_vibrations_per_cm": [1431, 1442, 1475, 2163, 2224, 3021, 3090, 3124], "bonded_neighbours_Å": {"Si23": "H274 1.74, Si55 2.36, Si54 2.42, Si27 2.49", "Si24": "Si55 2.37, Si56 2.45, Si28 2.50", "Si269": "H276 1.48, H275 1.49, H274 1.67, C270 1.86", "H274": "Si269 1.67, Si23 1.74"}, "loewdin_charges_e": {"Si23": 0.2, "Si24": -0.1, "Si269": 0.75, "H274": -0.11, "mean of all atoms": 0.04}, "gap_eV": {"r²SCAN+rVV10": 0.39, "HSE06-D3(BJ)": 0.67}, "dipole_e_Å": -0.17}, {"state": "the path's end", "is": "a minimum", "energy_eV": -2.49, "lengths_Å": {"Si269–Si24": 2.35, "H274–Si23": 1.49, "Si269–H274": 3.79}, "stiff_vibrations_per_cm": [1447, 1449, 2149, 2184, 2189, 3012, 3094, 3105], "bonded_neighbours_Å": {"Si23": "H274 1.49, Si55 2.39, Si54 2.40, Si27 2.50", "Si24": "Si269 2.35, Si55 2.38, Si56 2.39, Si28 2.47", "Si269": "H275 1.49, H276 1.49, C270 1.87, Si24 2.35", "H274": "Si23 1.49"}, "loewdin_charges_e": {"Si23": 0.16, "Si24": 0.03, "Si269": 0.61, "H274": -0.05, "mean of all atoms": 0.04}, "moments_muB": {"cell": 0.0, "Si21": 0.3, "Si22": -0.23, "Si1": -0.13, "Si7": -0.12}, "gap_eV": {"r²SCAN+rVV10": 0.37, "HSE06-D3(BJ)": 0.63}, "dipole_e_Å": -0.19}]}, "structures": {"about": "Positions in Å of the reacting groups and the atoms that hold them, with the vacuum along +z. The slab is periodic in its plane, so two bonded atoms may be printed a cell apart. The minima and saddles are r²SCAN+rVV10's.", "the path's start": "Si23 7.69 10.69 13.43; Si24 11.48 10.43 14.03; Si27 7.74 13.18 13.55; Si28 11.48 12.91 13.61; Si54 5.65 9.83 12.55; Si55 9.71 9.81 12.51; Si56 13.33 9.81 12.57; Si269 7.75 9.23 16.25; C270 8.03 7.59 15.46; H271 7.28 7.41 14.68; H272 9.02 7.53 15.01; H273 7.94 6.79 16.20; H274 7.82 10.33 15.14; H275 6.40 9.42 16.81; H276 8.81 9.66 17.19", "the saddle": "Si23 7.76 10.65 13.52; Si24 11.35 10.48 13.90; Si27 7.75 13.14 13.55; Si28 11.47 12.95 13.60; Si54 5.69 9.82 12.61; Si55 9.66 9.82 12.38; Si56 13.32 9.80 12.60; Si269 9.54 9.78 16.28; C270 10.06 8.00 16.09; H271 9.54 7.54 15.24; H272 11.13 7.91 15.90; H273 9.80 7.42 16.98; H274 8.62 10.30 15.00; H275 8.29 9.80 17.10; H276 10.46 10.71 16.97", "the path's end": "Si23 7.68 10.57 13.72; Si24 11.49 10.54 13.74; Si27 7.74 13.07 13.58; Si28 11.48 13.00 13.56; Si54 5.72 9.85 12.55; Si55 9.59 9.81 12.50; Si56 13.42 9.81 12.52; Si269 11.40 9.91 16.00; C270 10.68 8.20 16.23; H271 9.67 8.16 15.82; H272 11.28 7.44 15.72; H273 10.63 7.95 17.29; H274 7.72 10.07 15.12; H275 10.56 10.93 16.68; H276 12.78 10.01 16.56"}, "notes_on_the_results": {"doubts": ["Each slab's structure was made without spin, and wasn't made again where a single point found a lower state, to keep the steps buckled. ", "The single point of the lowest product has a force of 0.14 eV/Å, where the run that made its structure had 0.01. That run had no spin, and the single point has moments.", "The program warned of the lowest product in HSE06-D3(BJ) (dispersion reference change).", "By the adsorbed complex, Si1–Si57 formed, and Si2–Si57 and Si4–Si59 parted too. The equation doesn't show that, and the energies include it.", "The single point of the path's end has a force of 0.19 eV/Å, where the run that made its structure had 0.02. That run had no spin, and the single point has moments."]}, "run_times": ["relaxations with the learned potential PET-MAD and D3(BJ) (268 atoms): 100 s on 8 vCPUs (AMD EPYC).", "r²SCAN+rVV10 relaxation in our DFT code, with the learned potential PET-MAD choosing the steps, 12 runs (268 to 276 atoms): 208 to 908 s each on 16 vCPUs (AMD EPYC, Intel Xeon).", "a run of our DFT code that needed more memory, 18 runs (268 to 276 atoms): 148 to 729 s each on 16 vCPUs (AMD EPYC, AMD EPYC 9755, Intel Xeon).", "r²SCAN+rVV10 single point in our DFT code, with a search for lower electronic states, 15 runs (268 to 276 atoms): 356 to 3,363 s each on 32 vCPUs (AMD EPYC, Intel Xeon).", "search for the step's paths with the learned potential PET-MAD and D3(BJ) (276 atoms): 4,147 s on 16 vCPUs (Intel Xeon).", "r²SCAN+rVV10 relaxation of a molecule in our DFT code, with the learned potential PET-MAD choosing the steps (8 atoms): 19 s on 8 vCPUs (AMD EPYC).", "r²SCAN+rVV10 single point of a molecule in our DFT code, with a search for lower electronic states (8 atoms): 18 s on 8 vCPUs (AMD EPYC).", "r²SCAN+rVV10 search for saddles and their ends in our DFT code, with the learned potential PET-MAD choosing the steps (276 atoms): 3,755 s on 16 vCPUs (AMD EPYC).", "search for the lowest product with the learned potential PET-MAD and D3(BJ) (276 atoms): 565 s on 16 vCPUs (Intel Xeon).", "rev-vdW-DF2 single point in our DFT code, with a search for lower electronic states, 2 runs (268 to 276 atoms): 178 to 463 s each on 32 vCPUs (AMD EPYC, Intel Xeon).", "RPBE single point in our DFT code, with a search for lower electronic states, 2 runs (268 to 276 atoms): 358 to 1,346 s each on 16 vCPUs (AMD EPYC, Intel Xeon Platinum 8488C).", "HSE06-D3(BJ) single point in our DFT code, with a search for lower electronic states (276 atoms): 116 s on one H100.", "rev-vdW-DF2 single point of a molecule in our DFT code, with a search for lower electronic states (8 atoms): 14 s on 8 vCPUs (AMD EPYC).", "RPBE single point of a molecule in our DFT code, with a search for lower electronic states (8 atoms): 9 s on 8 vCPUs (AMD EPYC).", "HSE06-D3(BJ) single point of a molecule in our DFT code, with a search for lower electronic states (8 atoms): 14 s on 8 vCPUs (AMD EPYC).", "HSE06-D3(BJ) single point in our DFT code, with a search for lower electronic states (268 atoms): 55 s on one H200.", "rev-vdW-DF2 single points on 3 structures in our DFT code, with a search for lower electronic states (276 atoms): 894 s on 32 vCPUs (AMD EPYC).", "RPBE single points on 3 structures in our DFT code, with a search for lower electronic states (276 atoms): 1,596 s on 16 vCPUs (AMD EPYC).", "HSE06-D3(BJ) single points on 3 structures in our DFT code, with a search for lower electronic states (276 atoms): 13,509 s on 32 vCPUs (Intel Xeon).", "r²SCAN+rVV10 force constants by finite differences in our DFT code, 4 runs (268 to 276 atoms): 1,181 to 4,659 s each on 16 vCPUs (AMD EPYC, Intel Xeon).", "r²SCAN+rVV10 force constants by finite differences in our DFT code (8 atoms): 98 s on 8 vCPUs (AMD EPYC)."]}